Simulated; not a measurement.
{"formula": "KPb2AcCl8", "space_group": "Pmmm", "property": "orbital make-up of the electronic states", "method": {"name": "r²SCAN+rVV10, with Löwdin's projections of the states", "program": "our DFT code", "known_error": "In our tests on 61 crystals, our DFT code and VASP agreed within 0.05 eV on a centre and 1 point on a share nine times in ten, but another choice of orbitals often changes a share by 10 to 60% of itself, and typically moves a centre by 0.1 eV, or by 0.3 for an early metal's d and 0.7 for a metal's p."}, "notes": ["Our DFT code projects the states on free atoms' orbitals, made orthogonal by Löwdin's method, and our own script averages over energy, so counts and shares are approximate.", "A shell's centre is the mean energy of the middle 80% of its filled states, over all its element's atoms, and its marks are the means around their 10% and 90% points. Its count includes its share of the bonds, so a formally empty shell has one too.", "Energies are from the valence-band top, and states are counted down to −12 eV, or −17 for K 3p, Pb 6s, Pb 6p, Ac 6d and Cl 3p. A shell may have gaps between its marks, so its centre is a mean and needn't be a level. Weight in a distant band can pull a mark far out, and the centre too.", "The shares of the highest filled and the lowest empty state are means over any states that are degenerate with them. Those within 0.3 eV can differ, since a flatter band nearby can outweigh that state.", "The rest of the states lies in shells that aren't named, such as most elements' outer s, or in no orbital, as between the atoms. Most metals' empty p shells aren't projected on, so their neighbours' counts and shares take in part of that weight.", "The d shell of Ac is wide enough to take in part of the neighbours' states, so its weight in the filled states can be too high.", "The f shell of Ac is empty in the free atom, so its count is mixed in from other states, and its weight in the filled states depends much on the projection.", "These states are calculated without spin–orbit coupling, which would split Pb 6p.", "The remaining notes are on the crystal's structure and ground state.", "Without spin–orbit coupling, the gap in r²SCAN+rVV10 of a halide of Tl or Pb is typically about 10% too narrow.", "With spin–orbit coupling a gap in r²SCAN+rVV10 is usually too narrow, so it needn't be nearer the real one than the gap without."], "values": {"filled_shells": {"K 3p": {"electrons_per_atom": 6.0, "centre_eV": -11.0, "lower_mark_eV": -11.0, "upper_mark_eV": -10.9}, "Pb 6s": {"electrons_per_atom": 2.0, "centre_eV": -5.69, "lower_mark_eV": -7.0, "upper_mark_eV": -0.5}, "Pb 6p": {"electrons_per_atom": 1.2, "centre_eV": null, "lower_mark_eV": null, "upper_mark_eV": -1.4}, "Ac 6d": {"electrons_per_atom": 1.5, "centre_eV": null, "lower_mark_eV": null, "upper_mark_eV": -1.1}, "Ac 5f": {"electrons_per_atom": 0.4, "centre_eV": -1.52, "lower_mark_eV": -3.1, "upper_mark_eV": -0.5}, "Cl 3p": {"electrons_per_atom": 5.5, "centre_eV": -1.47, "lower_mark_eV": -2.7, "upper_mark_eV": -0.5}}, "shares_within_0.3_eV_of_the_valence_band_top_percent": {"Cl 3p": 82, "Pb 6s": 15, "Pb 6p": 1, "Ac 5f": 1, "the rest": 1}, "shares_within_0.3_eV_of_the_conduction_band_bottom_percent": {"Pb 6p": 75, "Ac 6d": 5, "Cl 3p": 3, "the rest": 16}, "shares_of_the_highest_filled_state_percent": {"Cl 3p": 80, "Pb 6s": 18, "Pb 6p": 2}, "shares_of_the_lowest_empty_state_percent": {"Pb 6p": 76, "Ac 6d": 5, "Cl 3p": 1, "the rest": 17}}, "structure": {"cell": {"a": 4.986, "b": 7.069, "c": 9.932}, "sites": [["K", "1a", 0, 0, 0], ["Pb", "2t", 0.5, 0.5, 0.2297], ["Ac", "1c", 0, 0, 0.5], ["Cl", "2o", 0.5, 0.262, 0], ["Cl", "2p", 0.5, 0.2411, 0.5], ["Cl", "4u", 0, 0.2548, 0.2609]], "relaxed_in": "r²SCAN+rVV10", "starting_structure": "a calculated one from the Alexandria database"}, "ground_state": {"method": "r²SCAN+rVV10", "program": "our DFT code", "energy_above_hull_meV_per_atom": 47, "magnetic_order": "none"}, "notes_on_the_results": {"notes": ["Part of Pb 6p lies far down, among the s bands, which pull its lower mark down to −13.9 eV, and can pull its centre too, which comes out at −3.91 eV, so neither is given as a value.", "Part of Ac 6d lies far down, among the s bands, which pull its lower mark down to −13.9 eV, and can pull its centre too, which comes out at −4.66 eV, so neither is given as a value.", "The highest energy at which K 3p holds most of the states is −10.90 eV, and the next band begins 4.00 eV above that.", "The remaining notes are on the crystal's structure and ground state.", "The crystal's relaxation began in space group P2/m with 12 atoms in the primitive cell, and ended within 0.03 Å of the higher symmetry of space group Pmmm."]}, "run_times": {"this_property": ["Our DFT code, r²SCAN+rVV10 single point with density of states (12 atoms, 60 k-points, 528-point k-mesh for the density of states): 55 s on 16 vCPUs (Intel Xeon)."]}}